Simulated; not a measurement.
{"formula": "RbTl2F3", "space_group": "Pmc2_1", "property": "effective masses", "method": {"name": "r²SCAN+rVV10 without spin–orbit coupling or phonons, as the bare bands' conductivity masses, averaged over each edge's carriers at 300 K", "program": "The DFT code and BoltzTraP2 26.3.1", "known_error": "In our tests against HSE06 with spin–orbit coupling, r²SCAN's mean masses were 8% off for the electrons of 12 semiconductors and 13% off for the holes of nine, which were mostly too light."}, "notes": ["The layers lie in the ac plane.", "A carrier's mass is the harmonic mean over directions.", "The distance to the next band is the least at one k-point, among the states within 0.1 eV of the edge.", "Spin–orbit coupling on its heavy atoms can change the masses markedly.", "Coordinates of k are in the reciprocal axes of the conventional cell.", "The remaining notes are on the crystal's structure and ground state.", "Without spin–orbit coupling, the gap in r²SCAN+rVV10 of a halide of Tl or Pb is typically about 10% too narrow.", "With spin–orbit coupling a gap in r²SCAN+rVV10 is usually too narrow, so it needn't be nearer the real one than the gap without."], "caution": "The crystal's structure or ground state is in some doubt; see the notes after the results.", "structure": {"cell": {"a": 3.511, "b": 10.36, "c": 6.868}, "sites": [["Rb", "2a", 0, 0.0674, 0], ["Tl", "2a", 0, 0.2764, 0.4425], ["Tl", "2b", 0.5, 0.4073, 0.8645], ["F", "2a", 0, 0.3312, 0.0791], ["F", "2b", 0.5, 0.1209, 0.3194], ["F", "2b", 0.5, 0.1908, 0.7477]], "relaxed_in": "r²SCAN+rVV10", "starting_structure": "a calculated one from the Alexandria database"}, "values": {"electron_mass_mₑ": 0.51, "electron_masses_by_direction_mₑ": {"along c": 0.26, "along a": 0.69, "along b": 1.5}, "electron_mass_within_layers_mₑ": 0.38, "electron_density_of_states_mass_mₑ": 0.62, "effective_density_of_conduction_states_at_300_K_per_cm3": 1.2e+19, "conduction_bottom_at": "zone-boundary point k = (0, 0.5, 0)", "distance_to_the_next_conduction_band_eV": 1.42, "hole_mass_mₑ": 1.9, "hole_masses_by_direction_mₑ": {"along a": 1.3, "along c": 1.6, "along b": 6.7}, "hole_mass_within_layers_mₑ": 1.4, "hole_density_of_states_mass_mₑ": 3.2, "effective_density_of_valence_states_at_300_K_per_cm3": 1.4e+20, "valence_top_at": "near k = (0.26, 0, 0)", "distance_to_the_next_valence_band_eV": 0.28}, "ground_state": {"method": "r²SCAN+rVV10", "program": "dft", "energy_above_hull_meV_per_atom": 37, "magnetic_order": "none"}, "notes_on_the_results": {"notes": ["The remaining notes are on the crystal's structure and ground state.", "The crystal's relaxation moved far from the starting structure."]}, "run_times": {"this_property": ["r²SCAN+rVV10 single point with band energies, 6 runs (12 atoms, 40 k-points): from 8 s (bands at 50 k-points) to 23 s (bands at 251 k-points) on 16 vCPUs (Intel Xeon), summing to 1.7 min.", "BoltzTraP2, band interpolation and Boltzmann transport (12 atoms, 3 bands, 782 irreducible k-points): 17 s on 4 vCPUs (AMD EPYC).", "Together these used 28 vCPU-minutes."]}}